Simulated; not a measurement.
{"formula": "KAg3Mg4F12", "space_group": "Im-3", "property": "elastic stiffness", "method": {"name": "r²SCAN, from the stresses under strains of about 1% with the atoms relaxed, at 0 K", "program": "dft", "known_error": "In our tests of r²SCAN on semiconductors and insulators without moments, the bulk modulus was typically 6% from the measured one (167 crystals), and the shear modulus 4%, mostly too high (57)."}, "notes": ["The constants are the independent ones, in Voigt's notation.", "The first three moduli are a polycrystal's, as Hill's means of Reuss's and Voigt's bounds, and they give the sound speeds and the Debye temperature. The hydrostatic bulk modulus is a single crystal's, in the limit of zero pressure. The minimum conductivity is Cahill's estimate of what vibrations alone would carry in the same solid fully disordered, at high temperature, and isn't the crystal's.", "An elastically stable crystal can still have unstable vibrations.", "The remaining notes are on the crystal's structure and ground state.", "r²SCAN puts Cu's and Ag's filled d levels too high, so such a compound's gap is typically 1 to 2 eV too narrow, and can close."], "structure": {"cell": {"a": 7.848}, "sites": [["K", "2a", 0, 0, 0], ["Ag", "6b", 0, 0.5, 0.5], ["Mg", "8c", 0.25, 0.25, 0.25], ["F", "24g", 0, 0.2214, 0.2755]], "relaxed_in": "r²SCAN", "starting_structure": "a calculated one from the Alexandria database"}, "values": {"bulk_modulus_GPa": 90.7, "shear_modulus_GPa": 42.0, "young_modulus_GPa": 109, "poisson_ratio": 0.3, "elastically_stable": true, "elastic_constants_GPa": {"C11": 146, "C12": 62.9, "C44": 42.2}, "density_g_per_cm3": 4.73, "hydrostatic_bulk_modulus_GPa": 90.7, "bulk_modulus_bounds_GPa": [90.7, 90.7], "shear_modulus_bounds_GPa": [42.0, 42.0], "universal_anisotropy_index": 0.0, "bulk_over_shear_modulus": 2.16, "young_moduli_along_x_y_z_GPa": [108, 108, 108], "linear_compressibilities_along_x_y_z_per_TPa": [3.68, 3.68, 3.68], "longitudinal_sound_speed_km_per_s": 5.57, "transverse_sound_speed_km_per_s": 2.98, "mean_sound_speed_km_per_s": 3.33, "debye_temperature_K": 432, "minimum_lattice_thermal_conductivity_W_per_m_K": 1.2}, "ground_state": {"method": "r²SCAN", "program": "dft", "energy_above_hull_meV_per_atom": 2, "magnetic_order": "none"}, "run_times": {"this_property": ["r²SCAN relaxation in a fixed cell for the elastic constants, 3 runs (20 atoms, 5×5×5 k-mesh): from 9 s (1 step) to 23 s (4 steps) on 16 vCPUs (Intel Xeon), summing to 53 s."]}}